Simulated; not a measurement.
{"formula": "Zn3MnFe8O16", "space_group": "P-4m2", "property": "relaxed structure and formation energy", "method": {"name": "r²SCAN+U (U = 1.7 eV on Mn and 2.5 eV on Fe)", "program": "dft", "known_error": "On oxides and halides with a U in our tests, it missed measured formation enthalpies by 0.03 eV per atom and volumes by 1% on average. Its competing phases and elements may have used any of our builds. Put on one zero, their energies agreed within 0.13 meV per atom in nine of ten, but about one magnetic run in fifty ended in another state."}, "notes": ["A learned potential took the relaxation's first steps, and DFT finished it. No distortion of lower symmetry was looked for, except any that an order of spins or orbitals brings, so the crystal may be unstable against one.", "The hull is built from a list of measured and predicted phases of these elements, in the same method. Most of those were relaxed by a learned potential and then loosely by DFT, which in a few left the potential's cell as it was.", "The energies of the metals with a U, and of O₂, F₂ and Cl₂, each have a shift that is fitted to measured formation enthalpies.", "A label such as Zn1 counts that element's sites, in the structure's order.", "The formation energy is relative to hcp Zn, Mn's fitted energy, Fe's fitted energy and O₂'s fitted energy.", "Our list of phases has no other structure of this formula, so none was compared.", "The relaxed crystal is itself among the listed phases, one from the Materials Project.", "In our tests on oxides, the gap in r²SCAN with a U missed measured ones by 0.5 eV on average, and was about as often too wide as too narrow.", "r²SCAN+U can choose the wrong magnetic order, or give one to a crystal that really has none."], "structure": {"cell": {"a": 5.987, "c": 8.477}, "sites": [["Zn", "1a", 0, 0, 0], ["Zn", "2g", 0, 0.5, 0.249], ["Mn", "1c", 0.5, 0.5, 0.5], ["Fe", "4j", 0.2494, 0, 0.3736], ["Fe", "4k", 0.249, 0.5, 0.8758], ["O", "4j", 0.2313, 0, 0.6148], ["O", "4j", 0.2692, 0, 0.1339], ["O", "4k", 0.2273, 0.5, 0.6373], ["O", "4k", 0.2705, 0.5, 0.1147]], "relaxed_in": "r²SCAN+U (U = 1.7 eV on Mn and 2.5 eV on Fe)", "before_relaxation": {"source": "a calculated one from the Materials Project", "space_group": "P-4m2", "cell": {"a": 6.079, "c": 8.597}, "sites": [["Zn", "1a", 0, 0, 0], ["Zn", "2g", 0, 0.5, 0.2496], ["Mn", "1c", 0.5, 0.5, 0.5], ["Fe", "4j", 0.2496, 0, 0.374], ["Fe", "4k", 0.2492, 0.5, 0.8758], ["O", "4j", 0.2298, 0, 0.6144], ["O", "4j", 0.2699, 0, 0.1343], ["O", "4k", 0.2222, 0.5, 0.6396], ["O", "4k", 0.271, 0.5, 0.1149]]}}, "values": {"formation_energy_eV_per_atom": -1.736, "energy_above_hull_meV_per_atom": 0, "band_gap_eV": 1.69, "density_g_per_cm3": 5.21, "volume_Å3_per_atom": 10.85, "magnetic_order": "antiferromagnetic", "kind_of_order_is_decided_in_this_method": true, "net_moment_μB_per_formula_unit": 0.0, "dimensions_of_bonding": 3, "is_polar": false, "nearest_neighbours_Å": {"Zn–O": 1.97, "Mn–O": 2.0, "Fe–O": 2.03}, "neighbours": {"Zn1 and Zn2": "4 O at 1.97 to 1.98 Å [ZnO₄ tetrahedron]", "Mn": "4 O at 2.00 Å [MnO₄ tetrahedron]", "Fe1 and Fe2": "6 O at 2.03 to 2.05 Å [FeO₆ octahedron, angles 84 to 95°]", "O1, O2 and O4": "1 Zn at 1.97 to 1.98 Å and 3 Fe at 2.03 to 2.05 Å", "O3": "1 Mn at 2.00 Å and 3 Fe at 2.03 Å"}, "shortest_distances_of_other_pairs_Å": {"Fe–Fe": 2.98, "Zn–Fe": 3.5, "Mn–Fe": 3.52, "Zn–Zn": 3.66, "Zn–Mn": 3.67}, "lowest_mixture_of_other_formulas": [{"formula": "ZnFe2O4", "space_group": "Fd-3m", "share_of_atoms": 0.75, "formation_energy_eV_per_atom": -1.705, "structure_is_from": "the Materials Project"}, {"formula": "MnFe2O4", "space_group": "Fd-3m", "share_of_atoms": 0.25, "formation_energy_eV_per_atom": -1.826}], "energy_above_that_mixture_meV_per_atom": 0}, "notes_on_the_results": {"notes": ["Through its 4 O, each Zn shares corners with 12 Fe. Through its 4 O, Mn shares corners with 12 Fe. Through its 6 O, Fe1 shares edges with 6 Fe, and corners with 4 Zn and 2 Mn. Through its 6 O, Fe2 shares edges with 6 Fe, and corners with 5 Zn and 1 Mn.", "Occupations of the d shells' natural orbitals, out of 1 for each spin, with U = 2.5 eV on Fe and 1.7 eV on Mn: Mn, majority 0.99 × 2, 0.97 × 3 and minority 0.09 × 2, 0.08, 0.04 × 2; Fe1, majority 1.00 × 3, 0.99 × 2 and minority 0.28, 0.27, 0.09, 0.08 × 2; Fe2, majority 1.00 × 3, 0.99 × 2 and minority 0.27 × 2, 0.09, 0.08 × 2.", "Whether the band gap is direct is left open, since the calculated cell, of 56 atoms, is nearly 4 copies of a smaller one, whose bands it folds together."]}, "run_times": {"relaxation_and_ground_state": ["The learned potential PET-OMat, first guess at the structure, which DFT may not use (28 atoms): 8 s on 4 vCPUs (Intel Xeon).", "r²SCAN+U single point, 38 runs (spin-polarised): from 13 s (28 atoms, 36 k-points, light settings) to 1.9 min (28 atoms, 36 k-points) on 4 vCPUs, summing to 25 min.", "r²SCAN+U single point, 35 runs (spin-polarised): from 10 s (28 atoms, 36 k-points, light settings) to 74 s (56 atoms, 100 k-points) on 16 vCPUs, summing to 11 min.", "r²SCAN+U relaxation, 3 runs (28 atoms, 36 k-points, spin-polarised): from 43 s (5 steps) to 60 s (7 steps) on 4 vCPUs, summing to 2.7 min.", "r²SCAN+U relaxation (56 atoms, 16 k-points, spin-polarised, 5 steps): 5 s on one H100 GPU.", "r²SCAN+U search for the lowest filling of the orbitals (28 atoms, 8 k-points, spin-polarised, light settings): 22 min on 4 vCPUs (Intel Xeon Platinum 8488C).", "r²SCAN+U single point with band energies (56 atoms, 100 k-points, bands at 30 k-points, spin-polarised): 6 s on one H100 GPU.", "r²SCAN+U single point with band energies (56 atoms, 100 k-points, bands at 10 k-points, spin-polarised): 47 s on 16 vCPUs (AMD EPYC).", "Together these used 6.4 vCPU-hours and 11 s of an H100."]}}